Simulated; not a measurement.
{"formula": "Rb2Li2CeSe4", "space_group": "C2/m", "property": "Bader charges", "method": {"name": "r²SCAN+rVV10, with Bader's analysis of the density", "program": "our DFT code", "known_error": "In our tests on over 100 crystals, our DFT code's and VASP's mean charges of an element differed by 0.01 e in the median, and by about 0.3 e at most, in perchlorates, where our DFT code's match a calculation with all the electrons."}, "notes": ["Sites are numbered by element in the order of the structure's list, and are given only where an element's atoms differ by 0.05 e or more.", "A Bader charge is not an oxidation state: in a salt it's usually smaller, and in an alloy it also counts how the atoms share the space.", "Our own script averages the atoms' charges, and gives any maximum of the density on a bond between two like atoms of a non-metal or metalloid to those atoms.", "The remaining notes are on the crystal's structure and ground state.", "r²SCAN leaves the 4f electron of trivalent Ce at the Fermi level, which can make an insulator a metal. A partly filled 4f shell has several states in r²SCAN, and a calculation can end in one that is up to 0.1 eV per atom above the lowest."], "caution": "The crystal's structure or ground state is in some doubt; see the notes after the results.", "values": {"mean_charges_e": {"Rb": 0.8, "Li": 0.87, "Ce": 1.85, "Se": -1.3}, "charges_of_unlike_sites_e": {"Se1": -1.39, "Se2": -1.2}, "mean_basin_volumes_Å3": {"Rb": 28.8, "Li": 3.6, "Ce": 19.6, "Se": 40.5}}, "structure": {"cell": {"a": 15.489, "b": 4.296, "c": 7.879, "beta": 109.68}, "sites": [["Rb", "4i", 0.1378, 0, 0.5634], ["Li", "4i", 0.3185, 0, 0.0115], ["Ce", "2a", 0, 0, 0], ["Se", "4i", 0.1944, 0, 0.1661], ["Se", "4i", 0.4834, 0, 0.2312]], "relaxed_in": "r²SCAN+rVV10", "starting_structure": "a calculated one from the Alexandria database"}, "ground_state": {"method": "r²SCAN+rVV10", "program": "our DFT code", "energy_above_hull_meV_per_atom": 0, "magnetic_order": "none"}, "notes_on_the_results": {"notes": ["The remaining notes are on the crystal's structure and ground state.", "At its size, the gap in r²SCAN+rVV10 is typically 20 to 40% too narrow, by our tests, and can be under half the real one.", "Its Ce comes out tetravalent, with no moment, which is doubtful in a compound without N, O, F or Cl: in our tests Ce was trivalent in all 30 such compounds that had a gap and a measured structure, though most of their formulas ask for that. So the real crystal, if it exists, may have moments on Ce, and then a narrower gap or none, whatever the method's usual error."]}, "run_times": {"this_property": ["Our DFT code, r²SCAN+rVV10 single point with Bader charges (9 atoms, 160 k-points): 63 s on 4 vCPUs (Intel Xeon)."]}}